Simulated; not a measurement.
{"formula": "KCuPO4·H2O", "space_group": "P2_1/c", "property": "effective masses", "method": {"name": "r²SCAN without spin–orbit coupling or phonons, as the bare bands' conductivity masses, averaged over each edge's carriers at 300 K", "program": "The DFT code and BoltzTraP2 26.3.1", "known_error": "We have no test on magnets or on bands as narrow as its electrons' and holes', whose masses depend strongly on the functional, and whose real carriers often hop as small polarons."}, "notes": ["A carrier's mass is the harmonic mean over directions.", "The distance to the next band is the least at one k-point, among the states within 0.1 eV of the edge.", "The moments are held in their order, which a real crystal may have lost at 300 K. Another order, even of nearly the same energy, can halve or double a heavy mass.", "Values are capped at 50 mₑ. A heavier mass is only rough, and the interpolation's noise can make it far too light.", "Coordinates of k are in the reciprocal axes of the conventional cell.", "The remaining notes are on the crystal's structure and ground state.", "r²SCAN can choose the wrong magnetic order, or give one to a crystal that really has none."], "caution": "Some of these results are doubtful; see the notes after them.", "values": {"electron_mass_mₑ": 13, "electron_masses_by_direction_mₑ": {"along b": 5.5, "along c": 20, "normal to the bc plane": "over 50"}, "electron_density_of_states_mass_mₑ": 8.7, "effective_density_of_conduction_states_at_300_K_per_cm3": 6.5e+20, "conduction_bottom_at": "zone-boundary point k = (0.5, 0.5, 0)", "distance_to_the_next_conduction_band_of_its_spin_eV": 0.0, "hole_mass_mₑ": 18, "hole_masses_by_direction_mₑ": {"along b": 12, "along c": 12, "normal to the bc plane": "over 50"}, "hole_density_of_states_mass_mₑ": 15, "effective_density_of_valence_states_at_300_K_per_cm3": 1.4e+21, "valence_top_at": "zone-boundary point k = (0, 0.5, 0)", "distance_to_the_next_valence_band_of_its_spin_eV": 0.0}, "structure": {"cell": {"a": 10.505, "b": 6.789, "c": 6.698, "beta": 93.41}, "sites": [["K", "4e", 0.1817, 0.0759, 0.456], ["Cu", "4e", 0.4933, 0.206, 0.7209], ["H", "4e", 0.0888, 0.6213, 0.3353], ["H", "4e", 0.1021, 0.719, 0.6679], ["P", "4e", 0.3229, 0.53, 0.4945], ["O", "4e", 0.0486, 0.6727, 0.2109], ["O", "4e", 0.1869, 0.5273, 0.5556], ["O", "4e", 0.3368, 0.1208, 0.8244], ["O", "4e", 0.3646, 0.74, 0.437], ["O", "4e", 0.4182, 0.0328, 0.1763]], "relaxed_in": "r²SCAN", "starting_structure": "a measured one from the Crystallography Open Database"}, "ground_state": {"method": "r²SCAN", "program": "dft", "energy_above_hull_meV_per_atom": 1, "magnetic_order": "antiferromagnetic"}, "notes_on_the_results": {"notes": ["The conduction band comes within 0.02 eV of its bottom at the zone-boundary point k = (0, 0.5, 0) too.", "Electrons, whose edge lies at the zone-boundary point k = (0.5, 0.5, 0): 5.45 mₑ along b, 19.6 along c and 740 normal to the bc plane, with a harmonic mean of 12.7. Their band comes within 0.02 eV of that edge at the zone-boundary point k = (0, 0.5, 0), where the gap counts as direct. Their density-of-states mass, with all bands and valleys, is 8.73 mₑ. At the edge's own wavevector, the next band of its spin lies 0.10 eV higher. Among the states within 0.1 eV of the edge, that vertical distance falls to zero.", "Holes, whose edge lies at the zone-boundary point k = (0, 0.5, 0): 12.3 mₑ along b, 12.4 along c and 300 normal to the bc plane, with a harmonic mean of 18.2. Their density-of-states mass, with all bands and valleys, is 14.7 mₑ. At the edge's own wavevector, the next band of its spin lies 0.19 eV lower. Among the states within 0.1 eV of the edge, that vertical distance falls to zero.", "The gap of these bands, 1.74 eV, is well under HSE06's, 4.05, but HSE06 can overstate the gaps of such compounds, so either may be the nearer.", "The remaining notes are on the crystal's structure and ground state.", "Without a U, the gap in r²SCAN of a compound with moments on an open d shell can be several times too narrow."]}, "run_times": {"this_property": ["r²SCAN single point with band energies, 6 runs (40 atoms, 90 k-points, spin-polarised): from 59 s (bands at 1 k-point) to 4.5 min (bands at 320 k-points) on 16 vCPUs (AMD EPYC), summing to 17 min.", "BoltzTraP2, band interpolation and Boltzmann transport (40 atoms, 12 bands, 271 irreducible k-points): 6 s on 4 vCPUs (AMD EPYC).", "Together these used 4.4 vCPU-hours."]}}